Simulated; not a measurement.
{"material": "InP/MgSe on MgSe(110)", "family": "junctions between semiconductors of different families", "design": {"substrate": "MgSe", "face": "110", "first": "InP", "second": "MgSe"}, "junction": "InP/MgSe on MgSe(110)", "substrate": "MgSe", "face": "110", "method": "VASP. Each layer is strained to the substrate's lattice and relaxed in r²SCAN+rVV10. Its band edges are HSE06's, plus the shift that spin–orbit coupling gives the valence edge in r²SCAN. A superlattice of the two, relaxed in r²SCAN, lines them up. An alloy's conduction edge is the centre of its lowest unfolded valley.", "check_against_measurements": {"summary": "Against 14 measured junctions between families, the barrier for holes missed by 0.38 eV on average and by up to 0.75. Ten have germanium or its tin alloy as one side, six of them from one laboratory, and all ten steps came out too large in size. Only two join a III–V to a II–VI, and both came out about 0.2 eV too small. The other two, with silicon and copper chloride, came out 0.6 eV too small, and silicon-rich layers were left out of these rules after that was seen. Ten were measured on (001), where the offset depends on the interface's make-up, and all were calculated on (110). Barriers for electrons missed by 0.34 on average, their changes were no better than predicting none, and the gaps weren't scored.", "properties": {"barrier for holes": {"bar": "missed, with values 0.38 eV off on average against a bar of 0.34, though its error in a change is 0.17 where predicting no change has 0.49", "least_change_taken_as_resolved": "0.65 eV"}}, "failed": {"barrier for electrons": "an error in a change of 0.34 eV, against a bar of 0.17 and 0.33 for predicting no change"}}, "limits": "The atoms are at rest and the interfaces abrupt. Each layer is taken as coherent and uniform, whether or not it could be grown so. This method's gaps are mostly too small, by up to about 0.3 eV in cubic III–V compounds, 0.5 in cubic II–VI ones and 0.9 in ZnO, so it can close a narrow gap that is really open. Real interfaces between families mix and dope each other, which is left out.", "definition": "A barrier is the step in energy that a carrier meets in passing from the first layer into the second, as the mean of the superlattice's two interfaces. For electrons it is the second layer's conduction edge less the first's, and for holes the first layer's valence edge less the second's.", "barriers_eV": {"HSE06": {"electrons": 0.805, "holes": 1.558}, "HSE06 with spin–orbit coupling": {"electrons": 0.805, "holes": 1.447}}, "alignment_as_calculated": "of type I, with both carriers in the first layer", "first_layer": {"material": "InP", "cell": "four atoms", "unstrained_a_by_Vegards_law_A": 5.885, "mean_strain_in_plane_percent": 0.83, "strain_along_growth_axis_percent": -0.56, "mean_tensile_stress_in_plane_GPa": 1.1, "mean_bond_lengths_A": {"In–P": 2.558}, "band_gap_eV": {"HSE06": 1.282, "HSE06 with spin–orbit coupling": 1.271}, "HSE06_valleys_above_conduction_edge_eV": {"Γ": [0.0], "L": [0.78, 0.78, 0.91, 0.91], "X": [1.05, 1.05, 1.06], "Δ": [1.11, 1.11, 1.14]}, "r2SCAN_splitting_of_top_two_valence_bands_eV": 0.071, "structure_before_relaxing": {"cell_A": [[4.196, 0.0, 0.0], [0.0, 5.934, 0.0], [0.0, 0.0, 4.141]], "symbols": ["In", "P", "In", "P"], "positions_A": [[0.0, 0.0, 1.035], [0.0, 1.484, 3.106], [2.098, 2.967, 3.106], [2.098, 4.45, 1.035]]}, "structure_after_relaxing": {"cell_A": [[4.196, 0.0, 0.0], [0.0, 5.934, 0.0], [0.0, 0.0, 4.138]], "symbols": ["In", "P", "In", "P"], "positions_A": [[0.0, -0.007, 1.034], [-0.0, 1.49, 3.104], [2.098, 2.96, 3.104], [2.098, 4.457, 1.034]]}}, "second_layer": {"material": "MgSe", "cell": "four atoms", "unstrained_a_by_Vegards_law_A": 5.934, "mean_strain_in_plane_percent": 0.0, "strain_along_growth_axis_percent": -0.0, "mean_tensile_stress_in_plane_GPa": 0.1, "mean_bond_lengths_A": {"Mg–Se": 2.569}, "band_gap_eV": {"HSE06": 3.644, "HSE06 with spin–orbit coupling": 3.523}, "HSE06_valleys_above_conduction_edge_eV": {"Γ": [-0.0], "X": [0.66, 0.66, 0.66], "Δ": [0.85, 0.85, 0.85], "L": [1.62, 1.62, 1.62, 1.62]}, "r2SCAN_splitting_of_top_two_valence_bands_eV": 0.001, "structure_before_relaxing": {"cell_A": [[4.196, 0.0, 0.0], [0.0, 5.934, 0.0], [0.0, 0.0, 4.196]], "symbols": ["Mg", "Se", "Mg", "Se"], "positions_A": [[0.0, 0.0, 1.049], [0.0, 1.484, 3.147], [2.098, 2.967, 3.147], [2.098, 4.45, 1.049]]}, "structure_after_relaxing": {"cell_A": [[4.196, 0.0, 0.0], [0.0, 5.934, 0.0], [0.0, 0.0, 4.196]], "symbols": ["Mg", "Se", "Mg", "Se"], "positions_A": [[0.0, 0.0, 1.049], [0.0, 1.484, 3.147], [2.098, 2.967, 3.147], [2.098, 4.45, 1.049]]}}, "superlattice_before_relaxing": {"cell_A": [[4.196, 0.0, 0.0], [0.0, 5.934, 0.0], [0.0, 0.0, 33.336]], "symbols": ["In", "P", "In", "P", "In", "P", "In", "P", "In", "P", "In", "P", "In", "P", "In", "P", "Mg", "Se", "Mg", "Se", "Mg", "Se", "Mg", "Se", "Mg", "Se", "Mg", "Se", "Mg", "Se", "Mg", "Se"], "positions_A": [[4.196, 5.927, 1.034], [4.196, 1.49, 3.104], [2.098, 2.96, 3.104], [2.098, 4.457, 1.034], [4.196, 5.927, 5.173], [4.196, 1.49, 7.242], [2.098, 2.96, 7.242], [2.098, 4.457, 5.173], [4.196, 5.927, 9.311], [4.196, 1.49, 11.38], [2.098, 2.96, 11.38], [2.098, 4.457, 9.311], [4.196, 5.927, 13.449], [4.196, 1.49, 15.518], [2.098, 2.96, 15.518], [2.098, 4.457, 13.449], [4.196, 0.0, 17.601], [4.196, 1.484, 19.699], [2.098, 2.967, 19.699], [2.098, 4.45, 17.601], [4.196, 0.0, 21.797], [4.196, 1.484, 23.895], [2.098, 2.967, 23.895], [2.098, 4.45, 21.797], [4.196, 0.0, 25.993], [4.196, 1.484, 28.091], [2.098, 2.967, 28.091], [2.098, 4.45, 25.993], [4.196, 0.0, 30.189], [4.196, 1.484, 32.287], [2.098, 2.967, 32.287], [2.098, 4.45, 30.189]]}, "superlattice_after_relaxing": {"cell_A": [[4.196, 0.0, 0.0], [0.0, 5.934, 0.0], [0.0, 0.0, 33.336]], "symbols": ["In", "P", "In", "P", "In", "P", "In", "P", "In", "P", "In", "P", "In", "P", "In", "P", "Mg", "Se", "Mg", "Se", "Mg", "Se", "Mg", "Se", "Mg", "Se", "Mg", "Se", "Mg", "Se", "Mg", "Se"], "positions_A": [[4.196, 5.872, 1.124], [4.196, 1.541, 3.1], [2.098, 3.013, 3.082], [2.098, 4.451, 0.979], [4.196, 5.968, 5.169], [4.196, 1.529, 7.24], [2.098, 3.0, 7.24], [2.098, 4.495, 5.167], [4.196, 5.967, 9.312], [4.196, 1.528, 11.385], [2.098, 3.001, 11.383], [2.098, 4.496, 9.312], [4.196, 5.98, 13.47], [4.196, 1.484, 15.573], [2.098, 2.905, 15.428], [2.098, 4.508, 13.452], [4.196, 0.008, 17.598], [4.196, 1.45, 19.726], [2.098, 2.923, 19.724], [2.098, 4.433, 17.639], [4.196, -0.032, 21.814], [4.196, 1.459, 23.901], [2.098, 2.939, 23.898], [2.098, 4.423, 21.805], [4.196, -0.028, 25.99], [4.196, 1.456, 28.083], [2.098, 2.935, 28.074], [2.098, 4.426, 25.987], [4.196, -0.044, 30.164], [4.196, 1.466, 32.249], [2.098, 2.975, 32.29], [2.098, 4.417, 30.162]]}, "run_times": ["r²SCAN+rVV10 relaxation of a strained layer in VASP, 2 runs (4 atoms): 88 to 119 s each on 16 vCPUs (AMD EPYC).", "r²SCAN and HSE06 levels of a strained layer in VASP, 2 runs (4 atoms): 79 to 120 s each on 16 vCPUs (AMD EPYC, Intel Xeon).", "r²SCAN levels of a strained layer, without and with spin–orbit coupling, in VASP, 2 runs (4 atoms): 44 to 53 s each on 16 vCPUs (AMD EPYC, Intel Xeon).", "r²SCAN relaxation of the superlattice in VASP (32 atoms): 832 s on 16 vCPUs (AMD EPYC)."]}